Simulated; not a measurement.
{"capacitor": "A film of tetragonal (P4mm) BaTiO₃ (001), 17 cation planes thick, ending in TiO₂, at −0.6% strain, between SrO-ended SrRuO₃(001) electrodes", "model": "It's a periodic stack at 0 K, which starts as one domain with abrupt, coherent interfaces, though the search may move their outermost anions. One slab of the electrode joins the film's top to the next image's bottom, which shorts the capacitor. The cell's area is 15.5 Å², each plane has 1 of the film's cations, and the electrodes are strained onto it. The strain is biaxial, and counted from the stress-free polar bulk. Below, the bulk is a crystal that is held at the film's lattice in the plane, and relaxed across it. All but three planes at each face of the film move sideways as one, so in its middle the octahedra can't tilt, nor the film polarise in its plane. Each electrode is centred on the fourfold axis of a simple perovskite's cell, and the stack is held to whatever symmetry it has.", "method": "Plane-wave PAW DFT in VASP 6.6.1 at 520 eV, with 6 irreducible k-points, Gaussian smearing of 0.15 eV and no spin. For each face the learned potential PET-MAD proposed structures, from the registries that keep a simple perovskite's fourfold axis, at one orientation of the electrode. The whole stack's atoms and its third cell vector were then relaxed in r²SCAN+rVV10, with PET-MAD proposing the steps. Every other method is a single point on that structure. A barrier is the distance from the Fermi level to the film's band edge, extrapolated to its outermost cations along the straight line of the electrostatic potential at its middle's atoms, whose slope is the field. In a polar (001) fluorite that line is fitted with a tail from each face, which falls to 31% a plane, so its field is the one that the middle would have without the faces' distortions. r²SCAN+rVV10's edges are those of a crystal that repeats the film's middle, on a Γ-centred mesh and without spin–orbit coupling. Each other method's edges are those, moved by its difference from r²SCAN+rVV10 in the bulk. r²SCAN+rVV10, PBEsol, LDA and RPBE, whose gaps are too small, are each self-consistent in the whole stack, as is TASK, whose gap is wider. The values with HSE06's edges keep r²SCAN+rVV10's potential and Fermi level in the stack. The polarisation is the Berry phase of the crystal that repeats the middle, and the displacement field adds the electrons' response to the film's field, by PBEsol's optical permittivity. A layer's offset is null where it lacks a fifth or more of the bulk's anions. A contact is a pair within 1.2 times the sum of its covalent radii, and isn't a bond where anions lie between two metals.", "known_errors": "These ideal interfaces miss our marks against measured ones, which are rough, oxidised and full of defects. Our 52 barriers with HSE06's edges are a mean of 0.6 eV (28%) off, counting three that we couldn't calculate as wholly wrong, and their changes between electrodes 0.47 eV (94%), with 71% of signs right. In GaN the Fermi level always came out too near the valence band, by up to 1.2 eV. In our own tests, HSE06 in the whole stack differed from its edges alone by a mean of 0.15 eV, and by up to 0.7 (25%). An electrode twice as thick moved two stacks' barriers by up to 0.07 eV (3%), and Quantum ESPRESSO matched VASP's PBEsol barriers to a mean of 0.01 eV (under 1%). The barriers' changes on switching also miss our mark. Eight are a mean of 0.7 eV (130%) from measured ones, which is worse than guessing no change. SrRuO₃'s screening length on BaTiO₃ is 2.1 and 3.4 times two measured ones. An electrode twice as thick moved two stacks' changes by 0.05 eV (14 and 10%). Faces of nearly the same energy can have very different barriers, and the search can miss a lower one. Between HfO₂, Hf₀.₅Zr₀.₅O₂ and ZrO₂ on one electrode, beyond the usual shift between those films, 30% of the barriers differed by over 0.25 eV (14% of their mean), and the worst by 2.5 eV, which can reverse the change on switching. So such a difference may come from the face that was found, and not from the film or electrode.", "numerical_checks": "The relaxation took 5 DFT points, and left a largest force of 0.014 eV/Å. A single point with spin ended with moments of up to 1.50 µB, on Ru, and an energy 0.946 eV a cell lower. A finer k-mesh moves PBEsol's barriers by up to 0.018 eV (1.0% of its gap), and the voltage across the film from -0.798 to -0.800 V (by 0%). Spin moves r²SCAN+rVV10's barriers by up to 0.121 eV (5.4% of its gap), and the voltage across the film from -0.892 to -0.866 V (by 3%).", "doubts": ["Some of these results are doubtful; see the notes after them."], "the_film's_bulk": {"lattice": "held at the film's in the plane", "atoms_in_its_cell": 5, "that_cell's_r²SCAN+rVV10_edges_A": [3.941, 3.941, 4.094], "angles_deg": [90.0, 90.0, 90.0], "gaps_eV": {"r²SCAN+rVV10": 2.24, "PBEsol": 1.84, "LDA": 1.79, "RPBE": 1.92, "TASK": 2.64, "HSE06": 3.35}, "the_polar_phase's_r²SCAN+rVV10_polarisation_across_the_film_uC_per_cm2": 37.4, "its_PBEsol_optical_permittivity": 5.53}, "the_electrodes": {"crystal": "cubic perovskite SrRuO₃", "face": "SrO-ended SrRuO₃(001)", "r²SCAN+rVV10_bulk_a_b_c_A": [3.919, 3.919, 3.919], "principal_strains_to_fit_the_film_percent": [0.6, 0.6], "atomic_planes": 7, "atoms_in_its_first_plane": {"Sr": 1, "O": 1}}, "on_switching": {"about": "The downward state is the upward one inverted. Each electrode keeps one registry in both polarities, but its bonding can change. The effective screening length is ε₀ times the barrier's change over the displacement field's, and is negative where that bonding outweighs the imperfect screening.", "either_electrode": {"electron_barrier_with_the_polarisation_pointing_away_less_towards_it_eV": {"r²SCAN+rVV10": 0.89, "PBEsol": 0.8, "LDA": 0.8, "RPBE": 0.82, "TASK": 0.99, "the_methods_agree_in_sign": "yes", "PBEsol_on_a_finer_k-mesh": 0.8, "r²SCAN+rVV10_with_spin": 0.87}, "r²SCAN+rVV10_effective_screening_length_A": 0.161}}, "polarised_upwards": {"outcome": "It stays polar, with 69% of the bulk's polarisation across its middle.", "between_the_outermost_cation_planes_A": 32.4, "barriers_at_the_bottom_and_top_eV": {"HSE06's edges on r²SCAN+rVV10's line-up": {"for_electrons": [1.59, 0.7], "for_holes": [1.74, 2.64]}, "r²SCAN+rVV10": {"for_electrons": [1.2, 0.3], "for_holes": [1.03, 1.92]}, "PBEsol": {"for_electrons": [0.9, 0.1], "for_holes": [0.92, 1.71]}, "LDA": {"for_electrons": [0.86, 0.06], "for_holes": [0.91, 1.71]}, "RPBE": {"for_electrons": [0.97, 0.15], "for_holes": [0.93, 1.75]}, "TASK": {"for_electrons": [1.41, 0.42], "for_holes": [1.21, 2.2]}, "PBEsol_on_a_finer_k-mesh": {"for_electrons": [0.92, 0.12], "for_holes": [0.9, 1.7]}, "r²SCAN+rVV10_with_spin": {"for_electrons": [1.08, 0.21], "for_holes": [1.15, 2.01]}}, "upward_field_in_the_film_MV_per_cm": {"r²SCAN+rVV10": -2.8, "PBEsol": -2.5, "LDA": -2.5, "RPBE": -2.5, "TASK": -3.1}, "r²SCAN+rVV10_in_the_middle": {"upward_polarisation_of_its_structure_at_no_field_uC_per_cm2": 25.9, "upward_displacement_field_uC_per_cm2": 24.6, "strain_across_the_film_percent": -1.1}, "r²SCAN+rVV10_cation_planes_from_the_bottom": {"height_A": [0.0, 1.99, 4.06, 6.03, 8.11, 10.07, 12.16, 14.12, 16.21, 18.17, 20.26, 22.23, 24.32, 26.28, 28.37, 30.34, 32.4], "cations'_offset_above_their_layer's_anions_A": [0.11, 0.09, 0.1, 0.09, 0.11, 0.08, 0.11, 0.08, 0.11, 0.08, 0.11, 0.08, 0.11, 0.09, 0.1, 0.09, 0.07], "that_offset_in_the_bulk_A": [0.16, 0.14, 0.16, 0.14, 0.16, 0.14, 0.16, 0.14, 0.16, 0.14, 0.16, 0.14, 0.16, 0.14, 0.16, 0.14, 0.16], "states_at_the_Fermi_level_per_eV_and_cation": [0.027, 0.0014, 0.00066, 2.2e-05, 2.8e-05, 5.9e-07, 1.4e-06, 2.7e-08, 6.9e-07, 4e-08, 7.5e-06, 7e-07, 0.00012, 1.7e-05, 0.0021, 0.0011, 0.046], "cations'_mean_Bader_charge_e": [2.3, 1.56, 2.3, 1.56, 2.3, 1.56, 2.3, 1.56, 2.3, 1.56, 2.3, 1.56, 2.3, 1.56, 2.3, 1.56, 2.29]}, "r²SCAN+rVV10_interfaces": {"bottom": {"outermost_cations_to_the_electrode's_first_plane_A": 1.97, "that_plane's_buckling_A": 0.08, "outermost_non-metals'_heights_beyond_those_cations_A": {"O": [0.11, 0.11]}, "contacts_from_the_film_to_the_electrode": [{"pair": "Ti–O", "per_nm2": 6.4, "shortest_and_mean_A": [2.01, 2.01]}, {"pair": "O–Sr", "per_nm2": 25.7, "shortest_and_mean_A": [2.68, 2.68]}, {"pair": "Ti–Sr", "per_nm2": 25.7, "shortest_and_mean_A": [3.39, 3.39]}, {"pair": "Ba–Sr", "per_nm2": 6.4, "shortest_and_mean_A": [3.91, 3.91]}], "Bader_charge_of_the_electrode's_nearer_half_e_per_nm2": 1.68, "outermost_non-metals'_mean_Bader_charges_e": {"O": -1.31}, "search": "Of 2 structures relaxed on PET-MAD, no other was distinct and low enough to try in DFT."}, "top": {"outermost_cations_to_the_electrode's_first_plane_A": 1.88, "that_plane's_buckling_A": 0.09, "outermost_non-metals'_heights_beyond_those_cations_A": {"O": [-0.07, -0.07]}, "contacts_from_the_film_to_the_electrode": [{"pair": "Ti–O", "per_nm2": 6.4, "shortest_and_mean_A": [1.84, 1.84]}, {"pair": "O–Sr", "per_nm2": 25.7, "shortest_and_mean_A": [2.81, 2.81]}, {"pair": "Ti–Sr", "per_nm2": 25.7, "shortest_and_mean_A": [3.39, 3.39]}, {"pair": "Ba–Sr", "per_nm2": 6.4, "shortest_and_mean_A": [3.99, 3.99]}], "Bader_charge_of_the_electrode's_nearer_half_e_per_nm2": 0.85, "outermost_non-metals'_mean_Bader_charges_e": {"O": -1.31}, "search": "Of 2 structures relaxed on PET-MAD, no other was distinct and low enough to try in DFT."}}, "r²SCAN+rVV10_structure": {"formula": "Ti9O36Ba8Sr4Ru3", "cell_A": [[3.941, 0.0, 0.0], [0.0, 3.941, 0.0], [0.0, 0.0, 48.068]], "atoms_x_y_z_A": "O 1.97 1.97 -5.94; Sr 0.00 0.00 -5.91; O 0.00 1.97 -3.98; O 1.97 0.00 -3.98; Ru 1.97 1.97 -3.94; O 1.97 1.97 -2.01; Sr 0.00 0.00 -1.93; O 1.97 0.00 -0.11; O 0.00 1.97 -0.11; Ti 1.97 1.97 0.00; O 1.97 1.97 1.90; Ba 0.00 0.00 1.99; O 1.97 0.00 3.96; O 0.00 1.97 3.96; Ti 1.97 1.97 4.06; O 1.97 1.97 5.94; Ba 0.00 0.00 6.03; O 1.97 0.00 8.01; O 0.00 1.97 8.01; Ti 1.97 1.97 8.11; O 1.97 1.97 9.99; Ba 0.00 0.00 10.07; O 1.97 0.00 12.06; O 0.00 1.97 12.06; Ti 1.97 1.97 12.16; O 1.97 1.97 14.04; Ba 0.00 0.00 14.12; O 1.97 0.00 16.11; O 0.00 1.97 16.11; Ti 1.97 1.97 16.21; O 1.97 1.97 18.09; Ba 0.00 0.00 18.17; O 1.97 0.00 20.16; O 0.00 1.97 20.16; Ti 1.97 1.97 20.26; O 1.97 1.97 22.14; Ba 0.00 0.00 22.23; O 1.97 0.00 24.21; O 0.00 1.97 24.21; Ti 1.97 1.97 24.32; O 1.97 1.97 26.19; Ba 0.00 0.00 26.28; O 1.97 0.00 28.26; O 0.00 1.97 28.26; Ti 1.97 1.97 28.37; O 1.97 1.97 30.25; Ba 0.00 0.00 30.34; O 1.97 0.00 32.33; O 0.00 1.97 32.33; Ti 1.97 1.97 32.40; O 1.97 1.97 34.24; Sr 0.00 0.00 34.33; O 0.00 1.97 36.19; O 1.97 0.00 36.19; Ru 1.97 1.97 36.24; O 1.97 1.97 38.20; Sr 0.00 0.00 38.23; O 0.00 1.97 40.16; O 1.97 0.00 40.16; Ru 1.97 1.97 40.18"}}, "notes_on_the_results": {"doubts": ["In this stack, spin moves r²SCAN+rVV10's barriers by up to 0.121 eV (5.4% of its gap), and the voltage across the film from -0.892 to -0.866 V (by 3%).", "In this stack, in PBEsol, LDA and RPBE a band edge at a face is within 0.3 eV of the Fermi level or past it, which may pin those methods there."]}, "run_times": ["r²SCAN+rVV10 relaxation of the film's bulk crystal in VASP, 2 runs (5 atoms): 250 to 494 s each on 32 vCPUs (AMD EPYC).", "r²SCAN+rVV10, PBEsol, LDA, RPBE, TASK band edges of the film's bulk crystal in VASP (5 atoms): 48 s on 32 vCPUs (AMD EPYC).", "HSE06 band edges of the film's bulk crystal in VASP (5 atoms): 971 s on 32 vCPUs (AMD EPYC).", "r²SCAN+rVV10 Berry phases and PBEsol optical permittivity of the film's bulk crystal in VASP (5 atoms): 594 s on 32 vCPUs (AMD EPYC).", "r²SCAN+rVV10 relaxation of an electrode's bulk crystal in VASP (5 atoms): 482 s on 16 vCPUs (AMD EPYC).", "search for an interface's structure with the learned potential PET-MAD, 2 runs (35 atoms): 52 to 121 s each on 8 vCPUs (AMD EPYC).", "first relaxation of a capacitor with the learned potential PET-MAD (60 atoms): 15 s on 8 vCPUs (AMD EPYC).", "r²SCAN+rVV10 relaxation of a capacitor in VASP, with steps from PET-MAD (60 atoms): 1,015 s on 32 vCPUs (AMD EPYC).", "r²SCAN+rVV10 single point of a capacitor in VASP, with Bader charges by critic2 (60 atoms): 386 s on 32 vCPUs (Intel Xeon).", "PBEsol, LDA, RPBE single points of a capacitor in VASP (60 atoms): 326 s on 32 vCPUs (Intel Xeon).", "PBEsol single point of a capacitor in VASP (60 atoms): 309 s on 32 vCPUs (AMD EPYC).", "r²SCAN+rVV10 single point of a capacitor with spin in VASP (60 atoms): 938 s on 32 vCPUs (AMD EPYC).", "TASK single point of a capacitor in VASP (60 atoms): 258 s on 32 vCPUs (AMD EPYC).", "r²SCAN+rVV10 band edges and Berry phase of a crystal that repeats the film's middle in VASP (5 atoms): 128 s on 32 vCPUs (AMD EPYC)."]}